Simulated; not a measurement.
{"formula": "Y2TeSe2", "space_group": "Immm", "property": "point defect", "of": {"defect": "Te vacancy"}, "method": {"name": "DD-RSH-CAM supercell at one k-point, with the atoms held where r²SCAN+rVV10 left them after a search in PBEsol, and corrected for its size", "program": "VASP 6.6.1, with our DFT code for the band gap and the permittivities, and pydefect 0.10.1 for the correction", "known_error": "Seven anion vacancies' levels were 0.2 eV from measured ones on average."}, "notes": ["Charges from +2 to 0 were calculated, in a supercell of 50 atoms whose images lie 12.0 Å apart. There, at one mean-value k-point, away from Γ, VASP relaxed five defect structures with PBEsol, and then, with r²SCAN+rVV10, the best at each charge that the defect held. A relaxation stops, often at its first step in the second functional, once it is predicted to gain under 4 meV more in the first or 8 meV in the second, and that gain is counted. One that runs out of steps may have up to 50 meV left. The size correction (after Kumagai and Oba) uses a static permittivity of 11.9 to 16.4 by axis.", "The remaining notes are on the crystal's structure and ground state.", "The gap in r²SCAN+rVV10 is typically 20 to 30% too narrow, by our tests.", "With spin–orbit coupling a gap in r²SCAN+rVV10 is usually too narrow, so it needn't be nearer the real one than the gap without."], "caution": "Some of these results are doubtful; see the notes after them.", "structure": {"cell": {"a": 4.225, "b": 5.631, "c": 13.301}, "sites": [["Y", "4i", 0, 0, 0.1658], ["Te", "2b", 0, 0.5, 0.5], ["Se", "4j", 0.5, 0, 0.3096]], "relaxed_in": "r²SCAN+rVV10", "starting_structure": "a calculated one, made by putting other elements into a structure from the Materials Project or the Crystallography Open Database and relaxing it with the learned potential PET-OMat"}, "values": {"host_band_gap_eV": 2.42, "stable_charges": [2, 1, 0], "further_charges_may_be_stable": true, "transition_levels": [{"charges": "+2/+1", "above_valence_band_eV": 1.8, "below_conduction_band_eV": 0.62}, {"charges": "+1/0", "above_valence_band_eV": 2.31, "below_conduction_band_eV": 0.1}]}, "ground_state": {"method": "r²SCAN+rVV10", "program": "our DFT code", "energy_above_hull_meV_per_atom": 14, "magnetic_order": "none"}, "notes_on_the_results": {"notes": ["VASP then ran DD-RSH-CAM on three of the defect's structures and on the perfect cell, with the atoms held. Those are the states that were stable in r²SCAN or might become so, and the hybrid hasn't tested any other charge. The valence-band top is the perfect cell's highest level, moved by r²SCAN's step from its k-point to the true top, and the gap of 2.4 eV is DD-RSH-CAM's by our DFT code. These values leave out spin–orbit coupling, which narrows the ground state's gap by 0.15 eV. DD-RSH-CAM's share of exact exchange falls from 100% at short range to 15% at long range, which is the inverse of the crystal's electronic permittivity, and is half way between at 0.4 Å.", "As the Fermi level rises through the gap, the defect's charge goes from +2 to +1, then 0. (+2/+1) lies 1.80 eV above the valence-band top and 0.62 eV below the conduction-band bottom. (+1/0) lies 2.31 eV above the valence-band top and 0.10 eV below the conduction-band bottom. No negative state was found to be stable in the gap.", "Counting from the valence-band top, the study from r²SCAN+rVV10's energies, in HSE06's gap of 2.1 eV, has (+2/+1) at 1.48 eV; (+1/0) at 2.09 eV. That puts (+2/+1) 0.66 eV and (+1/0) 0.05 eV below HSE06's conduction-band bottom. Not all of that study's levels are settled.", "At a charge of +2, its 4 nearest Y (at first 3.05 Å away) move about 0.3 Å outwards. At a charge of +1, with one unpaired electron and 78% of the atoms' spin on four Y, its 4 nearest Y (at first 3.05 Å away) move about 0.1 Å outwards. At a charge of 0, its 4 nearest Y (at first 3.05 Å away) move by under 0.05 Å on average.", "No run was made at a negative charge, since the search stops where PBEsol shows no level of the defect's own for more electrons, so such a state isn't ruled out."]}, "run_times": {"this_property": ["Our DFT code, r²SCAN DFPT permittivity and Born charges with their ground state (5 atoms, 96 k-points, further k-points of its own for the field's response): 31 s on 4 vCPUs (Intel Xeon 6975P-C).", "Our DFT code, RPA@r²SCAN dielectric matrix at one q-point with its ground state (5 atoms, 9 k-points, 660 empty bands, 150 eV screening cutoff): 12 s on 16 vCPUs (Intel Xeon).", "Our DFT code, DD-RSH-CAM single point (5 atoms, 72 k-points): 29 s on 16 vCPUs (Intel Xeon).", "Our DFT code, DD-RSH-CAM's screened stand-in single point with band energies (5 atoms, 72 k-points, bands at 5 k-points): 66 s on 16 vCPUs (Intel Xeon).", "Our DFT code, r²SCAN single point, 2 runs (5 atoms): 6 s (64 k-points) and 6 s (240 k-points) on 4 vCPUs.", "Our DFT code, r²SCAN single point with band energies, 2 runs (5 atoms, 64 k-points): 5 s (bands at 9 k-points) and 10 s (bands at 78 k-points) on 4 vCPUs.", "Our DFT code, HSE06 single point with band energies (5 atoms, 72 k-points, bands at 5 k-points): 83 s on 16 vCPUs (Intel Xeon).", "Our DFT code, r²SCAN single point with band energies (5 atoms, 135 k-points, bands at 4 k-points): 10 s on 4 vCPUs (Intel Xeon).", "Our DFT code, r²SCAN DFPT Γ-point phonons, permittivity and Born charges with their ground state (5 atoms, 96 k-points, further k-points of its own for the field's response): 27 s on 16 vCPUs (Intel Xeon).", "pydefect, finite-size charge corrections, 7 runs: 2 to 3 s each on 4 vCPUs, summing to 17 s.", "Its runs, timed or not, include those on the perfect crystal, and the semilocal search for the defect's structures."]}}